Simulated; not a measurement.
{"material": "amorphous P₀.₇Ga₀.₃O₂.₂ on GaN", "family": "amorphous insulators on GaN and silicon carbide", "design": {"channel": "GaN", "host": "P", "guest": "Ga", "share": 0.3, "nitrogen": 0}, "what": "one periodic stack of amorphous P₀.₇Ga₀.₃O₂.₂ and GaN(0001), with two interfaces", "formula": "Ga131H18N120O88P25", "method": "Quenched from the melt with the learned potential PET-MAD, and partly relaxed in r²SCAN with the channel's inner planes held. The barriers use this stack's line-up, HSE06 edges for the channel, and dielectric-dependent PBE0 edges for the vibrating glass. The channel is two mirrored halves, whose backs are capped with hydrogen and face each other across a gap.", "check_against_measurements": {"summary": "Barriers for holes were compared with 18 photoemission values from three groups, mostly of simple oxides on GaN. A change of insulator within one group's values was 0.63 eV off, against 1.03 eV for predicting no change, but among the metal oxides alone it was hardly better than predicting no change. Barriers for electrons failed the same check (1.6 eV off, no better than no change), and oxynitrides, the interface's own dipole and the other properties are unchecked.", "properties": {"barrier for holes": {"bar": "missed, with an error in a change of 0.63 eV, where 0.5 was allowed and predicting no change gives 1.03", "least_change_taken_as_resolved": "0.65 eV"}}, "failed": {"barrier for electrons": "an error in a change of 1.63 eV, against a bar of 0.50 and 1.60 for predicting no change"}}, "known_limit": "Against 12 measured cases on GaN and SiC, ten of this method's conduction edges were within about 0.8 eV, as often high as low. MgO's was about 3 eV too low, and that of an oxide of Al and Ti 1.5 eV too high. So a change in the barrier for electrons between insulators was no better than predicting none.", "caveats": ["By our own rule, a cell is partly crystallised if its cations' strongest Bragg peak is over half a perfect crystal's. Glassy ones have 0.15 to 0.4 of it, and some lie between.", "The hybrid's gaps of these glasses can miss those of real films by about 2 eV either way. Silica's is 9.9 eV against a measured 8.9 (Afanas'ev and Stesmans, 2000), and MgO's barriers on GaN are 2.3 eV for holes and 0.1 for electrons, against a measured 1.2 and 2.8 (Supardan and colleagues, 2019)."], "quench_ps": 13.8, "partly_crystallised": false, "strongest_bragg_peak_of_the_cations": 0.261, "barriers_ev": {"electrons": 3.111, "holes": 2.198}, "r2scan_gap_at_one_k_point_ev": 1.925, "largest_force_left_ev_angstrom": 0.113, "structure_from_learned_potential": {"lattice_angstrom": [[9.567, 5.524, 0.0], [-9.567, 5.524, 0.0], [0.0, 0.0, 49.404]], "sites_fractional": [["Ga", 0.996, 0.5163, 0.5714], ["Ga", 0.1684, 0.8371, 0.5678], ["Ga", 0.9968, 0.9984, 0.5682], ["Ga", 0.1711, 0.3354, 0.5697], ["Ga", 0.3264, 0.6642, 0.5678], ["Ga", 0.3354, 0.1637, 0.5657], ["Ga", 0.5023, 0.4981, 0.5675], ["Ga", 0.6664, 0.8286, 0.5639], ["Ga", 0.5006, 0.9977, 0.5703], ["Ga", 0.6732, 0.3288, 0.5651], ["Ga", 0.8453, 0.6619, 0.5691], ["Ga", 0.8303, 0.1636, 0.5689], ["N", 0.1613, 0.6696, 0.5543], ["N", 0.3377, 0.9996, 0.5544], ["N", 0.1649, 0.165, 0.5556], ["N", 0.3352, 0.4999, 0.5551], ["N", 0.4968, 0.8292, 0.5554], ["N", 0.5057, 0.3326, 0.5545], ["N", 0.6729, 0.6605, 0.5557], ["N", 0.8346, 0.001, 0.5534], ["N", 0.6647, 0.1583, 0.5542], ["N", 0.8314, 0.4961, 0.5528], ["N", 0.0004, 0.8355, 0.5553], ["N", 0.0018, 0.3397, 0.5595], ["Ga", 0.165, 0.6667, 0.5154], ["Ga", 0.3344, 0.9995, 0.5153], ["Ga", 0.1657, 0.1662, 0.5157], ["Ga", 0.3333, 0.5, 0.5156], ["Ga", 0.4986, 0.8332, 0.5156], ["Ga", 0.5013, 0.3336, 0.515], ["Ga", 0.668, 0.6646, 0.5155], ["Ga", 0.8345, 0.0011, 0.5148], ["Ga", 0.666, 0.1643, 0.5152], ["Ga", 0.8339, 0.5001, 0.5145], ["Ga", 0.9999, 0.8337, 0.5157], ["Ga", 0.0003, 0.335, 0.5172], ["N", 0.0, 0.5, 0.5024], ["N", 0.1667, 0.8333, 0.5024], ["N", 0.0, 0.0, 0.5024], ["N", 0.1667, 0.3333, 0.5024], ["N", 0.3333, 0.6667, 0.5024], ["N", 0.3333, 0.1667, 0.5024], ["N", 0.5, 0.5, 0.5024], ["N", 0.6667, 0.8333, 0.5024], ["N", 0.5, 0.0, 0.5024], ["N", 0.6667, 0.3333, 0.5024], ["N", 0.8333, 0.6667, 0.5024], ["N", 0.8333, 0.1667, 0.5024], ["Ga", 0.0, 0.5, 0.4628], ["Ga", 0.1667, 0.8333, 0.4628], ["Ga", 0.0, 0.0, 0.4628], ["Ga", 0.1667, 0.3333, 0.4628], ["Ga", 0.3333, 0.6667, 0.4628], ["Ga", 0.3333, 0.1667, 0.4628], ["Ga", 0.5, 0.5, 0.4628], ["Ga", 0.6667, 0.8333, 0.4628], ["Ga", 0.5, 0.0, 0.4628], ["Ga", 0.6667, 0.3333, 0.4628], ["Ga", 0.8333, 0.6667, 0.4628], ["Ga", 0.8333, 0.1667, 0.4628], ["N", 0.1667, 0.6667, 0.4498], ["N", 0.3333, 1.0, 0.4498], ["N", 0.1667, 0.1667, 0.4498], ["N", 0.3333, 0.5, 0.4498], ["N", 0.5, 0.8333, 0.4498], ["N", 0.5, 0.3333, 0.4498], ["N", 0.6667, 0.6667, 0.4498], ["N", 0.8333, 1.0, 0.4498], ["N", 0.6667, 0.1667, 0.4498], ["N", 0.8333, 0.5, 0.4498], ["N", 0.0, 0.8333, 0.4498], ["N", 1.0, 0.3333, 0.4498], ["Ga", 0.1667, 0.6667, 0.4102], ["Ga", 0.3333, 1.0, 0.4102], ["Ga", 0.1667, 0.1667, 0.4102], ["Ga", 0.3333, 0.5, 0.4102], ["Ga", 0.5, 0.8333, 0.4102], ["Ga", 0.5, 0.3333, 0.4102], ["Ga", 0.6667, 0.6667, 0.4102], ["Ga", 0.8333, 1.0, 0.4102], ["Ga", 0.6667, 0.1667, 0.4102], ["Ga", 0.8333, 0.5, 0.4102], ["Ga", 0.0, 0.8333, 0.4102], ["Ga", 1.0, 0.3333, 0.4102], ["N", 0.0, 0.5, 0.3973], ["N", 0.1667, 0.8333, 0.3973], ["N", 0.0, 0.0, 0.3973], ["N", 0.1667, 0.3333, 0.3973], ["N", 0.3333, 0.6667, 0.3973], ["N", 0.3333, 0.1667, 0.3973], ["N", 0.5, 0.5, 0.3973], ["N", 0.6667, 0.8333, 0.3973], ["N", 0.5, 0.0, 0.3973], ["N", 0.6667, 0.3333, 0.3973], ["N", 0.8333, 0.6667, 0.3973], ["N", 0.8333, 0.1667, 0.3973], ["Ga", 0.0, 0.5, 0.3576], ["Ga", 0.1667, 0.8333, 0.3576], ["Ga", 0.0, 0.0, 0.3576], ["Ga", 0.1667, 0.3333, 0.3576], ["Ga", 0.3333, 0.6667, 0.3576], ["Ga", 0.3333, 0.1667, 0.3576], ["Ga", 0.5, 0.5, 0.3576], ["Ga", 0.6667, 0.8333, 0.3576], ["Ga", 0.5, 0.0, 0.3576], ["Ga", 0.6667, 0.3333, 0.3576], ["Ga", 0.8333, 0.6667, 0.3576], ["Ga", 0.8333, 0.1667, 0.3576], ["N", 0.1667, 0.6667, 0.3447], ["N", 0.3333, 1.0, 0.3447], ["N", 0.1667, 0.1667, 0.3447], ["N", 0.3333, 0.5, 0.3447], ["N", 0.5, 0.8333, 0.3447], ["N", 0.5, 0.3333, 0.3447], ["N", 0.6667, 0.6667, 0.3447], ["N", 0.8333, 1.0, 0.3447], ["N", 0.6667, 0.1667, 0.3447], ["N", 0.8333, 0.5, 0.3447], ["N", 0.0, 0.8333, 0.3447], ["N", 1.0, 0.3333, 0.3447], ["H", 0.3333, 1.0, 0.324], ["H", 0.1667, 0.1667, 0.324], ["H", 0.3333, 0.5, 0.324], ["H", 0.5, 0.8333, 0.324], ["H", 0.6667, 0.6667, 0.324], ["H", 0.6667, 0.1667, 0.324], ["H", 0.8333, 0.5, 0.324], ["H", 0.0, 0.8333, 0.324], ["H", 1.0, 0.3333, 0.324], ["Ga", 0.0058, 0.5057, 0.9981], ["Ga", 0.1675, 0.832, 0.0004], ["Ga", 0.9999, 0.9966, 0.9999], ["Ga", 0.1683, 0.3333, 0.9998], ["Ga", 0.3377, 0.6635, 0.0006], ["Ga", 0.328, 0.1611, 0.9991], ["Ga", 0.5007, 0.4975, 0.0011], ["Ga", 0.6652, 0.831, 0.0017], ["Ga", 0.5016, 0.9973, 0.0008], ["Ga", 0.6712, 0.3303, 0.999], ["Ga", 0.8329, 0.6662, 0.0018], ["Ga", 0.8354, 0.1642, 0.0005], ["N", 0.1717, 0.6663, 0.0127], ["N", 0.3342, 0.9982, 0.0128], ["N", 0.1623, 0.1656, 0.0131], ["N", 0.3338, 0.4961, 0.0143], ["N", 0.4995, 0.8291, 0.0139], ["N", 0.5016, 0.328, 0.0112], ["N", 0.6644, 0.6623, 0.0143], ["N", 0.8336, 0.9986, 0.0136], ["N", 0.6706, 0.167, 0.013], ["N", 0.8355, 0.4989, 0.0119], ["N", 0.0017, 0.8321, 0.0138], ["N", 0.0018, 0.3369, 0.0116], ["Ga", 0.1674, 0.6665, 0.0523], ["Ga", 0.3334, 0.9997, 0.0523], ["Ga", 0.1658, 0.1666, 0.0524], ["Ga", 0.3332, 0.4995, 0.053], ["Ga", 0.4998, 0.8325, 0.0529], ["Ga", 0.5002, 0.3322, 0.0518], ["Ga", 0.666, 0.666, 0.0532], ["Ga", 0.8338, 0.0, 0.0527], ["Ga", 0.6675, 0.1669, 0.0524], ["Ga", 0.834, 0.4996, 0.052], ["Ga", 0.0006, 0.8338, 0.0528], ["Ga", 0.0008, 0.3345, 0.0518], ["N", 0.0, 0.5, 0.0655], ["N", 0.1667, 0.8333, 0.0655], ["N", 0.0, 0.0, 0.0655], ["N", 0.1667, 0.3333, 0.0655], ["N", 0.3333, 0.6667, 0.0655], ["N", 0.3333, 0.1667, 0.0655], ["N", 0.5, 0.5, 0.0655], ["N", 0.6667, 0.8333, 0.0655], ["N", 0.5, 0.0, 0.0655], ["N", 0.6667, 0.3333, 0.0655], ["N", 0.8333, 0.6667, 0.0655], ["N", 0.8333, 0.1667, 0.0655], ["Ga", 0.0, 0.5, 0.1051], ["Ga", 0.1667, 0.8333, 0.1051], ["Ga", 0.0, 0.0, 0.1051], ["Ga", 0.1667, 0.3333, 0.1051], ["Ga", 0.3333, 0.6667, 0.1051], ["Ga", 0.3333, 0.1667, 0.1051], ["Ga", 0.5, 0.5, 0.1051], ["Ga", 0.6667, 0.8333, 0.1051], ["Ga", 0.5, 0.0, 0.1051], ["Ga", 0.6667, 0.3333, 0.1051], ["Ga", 0.8333, 0.6667, 0.1051], ["Ga", 0.8333, 0.1667, 0.1051], ["N", 0.1667, 0.6667, 0.1181], ["N", 0.3333, 1.0, 0.1181], ["N", 0.1667, 0.1667, 0.1181], ["N", 0.3333, 0.5, 0.1181], ["N", 0.5, 0.8333, 0.1181], ["N", 0.5, 0.3333, 0.1181], ["N", 0.6667, 0.6667, 0.1181], ["N", 0.8333, 1.0, 0.1181], ["N", 0.6667, 0.1667, 0.1181], ["N", 0.8333, 0.5, 0.1181], ["N", 0.0, 0.8333, 0.1181], ["N", 1.0, 0.3333, 0.1181], ["Ga", 0.1667, 0.6667, 0.1577], ["Ga", 0.3333, 1.0, 0.1577], ["Ga", 0.1667, 0.1667, 0.1577], ["Ga", 0.3333, 0.5, 0.1577], ["Ga", 0.5, 0.8333, 0.1577], ["Ga", 0.5, 0.3333, 0.1577], ["Ga", 0.6667, 0.6667, 0.1577], ["Ga", 0.8333, 1.0, 0.1577], ["Ga", 0.6667, 0.1667, 0.1577], ["Ga", 0.8333, 0.5, 0.1577], ["Ga", 0.0, 0.8333, 0.1577], ["Ga", 1.0, 0.3333, 0.1577], ["N", 0.0, 0.5, 0.1707], ["N", 0.1667, 0.8333, 0.1707], ["N", 0.0, 0.0, 0.1707], ["N", 0.1667, 0.3333, 0.1707], ["N", 0.3333, 0.6667, 0.1707], ["N", 0.3333, 0.1667, 0.1707], ["N", 0.5, 0.5, 0.1707], ["N", 0.6667, 0.8333, 0.1707], ["N", 0.5, 0.0, 0.1707], ["N", 0.6667, 0.3333, 0.1707], ["N", 0.8333, 0.6667, 0.1707], ["N", 0.8333, 0.1667, 0.1707], ["Ga", 0.0, 0.5, 0.2103], ["Ga", 0.1667, 0.8333, 0.2103], ["Ga", 0.0, 0.0, 0.2103], ["Ga", 0.1667, 0.3333, 0.2103], ["Ga", 0.3333, 0.6667, 0.2103], ["Ga", 0.3333, 0.1667, 0.2103], ["Ga", 0.5, 0.5, 0.2103], ["Ga", 0.6667, 0.8333, 0.2103], ["Ga", 0.5, 0.0, 0.2103], ["Ga", 0.6667, 0.3333, 0.2103], ["Ga", 0.8333, 0.6667, 0.2103], ["Ga", 0.8333, 0.1667, 0.2103], ["N", 0.1667, 0.6667, 0.2232], ["N", 0.3333, 1.0, 0.2232], ["N", 0.1667, 0.1667, 0.2232], ["N", 0.3333, 0.5, 0.2232], ["N", 0.5, 0.8333, 0.2232], ["N", 0.5, 0.3333, 0.2232], ["N", 0.6667, 0.6667, 0.2232], ["N", 0.8333, 1.0, 0.2232], ["N", 0.6667, 0.1667, 0.2232], ["N", 0.8333, 0.5, 0.2232], ["N", 0.0, 0.8333, 0.2232], ["N", 1.0, 0.3333, 0.2232], ["H", 0.3333, 1.0, 0.2439], ["H", 0.1667, 0.1667, 0.2439], ["H", 0.3333, 0.5, 0.2439], ["H", 0.5, 0.8333, 0.2439], ["H", 0.6667, 0.6667, 0.2439], ["H", 0.6667, 0.1667, 0.2439], ["H", 0.8333, 0.5, 0.2439], ["H", 0.0, 0.8333, 0.2439], ["H", 1.0, 0.3333, 0.2439], ["O", 0.0323, 0.8224, 0.6412], ["P", 0.801, 0.3412, 0.628], ["O", 0.6549, 0.7124, 0.7877], ["O", 0.8654, 0.1819, 0.8655], ["O", 0.9856, 0.1517, 0.9187], ["O", 0.6232, 0.1122, 0.8449], ["Ga", 0.8744, 0.357, 0.7095], ["O", 0.8647, 0.8975, 0.872], ["O", 0.7071, 0.3237, 0.9613], ["O", 0.1539, 0.4636, 0.8914], ["Ga", 0.1834, 0.9534, 0.8745], ["P", 0.0781, 0.6446, 0.7327], ["O", 0.8879, 0.1691, 0.9642], ["O", 0.4319, 0.9088, 0.7466], ["O", 0.5526, 0.1683, 0.7566], ["P", 0.053, 0.473, 0.658], ["Ga", 0.3122, 0.6963, 0.6338], ["O", 0.501, 0.9915, 0.6068], ["Ga", 0.5575, 0.9982, 0.9315], ["O", 0.3101, 0.537, 0.8292], ["P", 0.3089, 0.8335, 0.9097], ["O", 0.7709, 0.3186, 0.5976], ["O", 0.4158, 0.6011, 0.8767], ["O", 0.1997, 0.9128, 0.6023], ["O", 0.7751, 0.3567, 0.8621], ["O", 0.2754, 0.8412, 0.6447], ["O", 0.9528, 0.9789, 0.6067], ["O", 0.2999, 0.6651, 0.7683], ["O", 0.7728, 0.1765, 0.7186], ["O", 0.2295, 0.7806, 0.8055], ["P", 0.076, 0.6804, 0.9439], ["O", 0.7446, 0.6606, 0.7204], ["O", 0.3645, 0.2049, 0.6022], ["O", 0.0659, 0.5119, 0.7938], ["O", 0.805, 0.0899, 0.6047], ["O", 0.5759, 0.6681, 0.8379], ["O", 0.811, 0.6783, 0.9649], ["P", 0.8099, 0.089, 0.7385], ["O", 0.8131, 0.815, 0.9237], ["P", 0.3443, 0.4964, 0.9534], ["P", 0.29, 0.4754, 0.8921], ["O", 0.622, 0.7639, 0.6811], ["O", 0.7437, 0.4383, 0.916], ["O", 0.9861, 0.365, 0.6803], ["Ga", 0.9384, 0.9734, 0.9057], ["O", 0.86, 0.2958, 0.9257], ["P", 0.3686, 0.7497, 0.7426], ["O", 0.3135, 0.1798, 0.69], ["O", 0.3198, 0.1378, 0.8659], ["O", 0.9379, 0.6262, 0.5989], ["P", 0.6073, 0.8451, 0.6581], ["P", 0.7593, 0.2158, 0.8578], ["O", 0.2309, 0.0459, 0.6452], ["Ga", 0.7159, 0.4672, 0.881], ["O", 0.3602, 0.4986, 0.9215], ["P", 0.7225, 0.3098, 0.9312], ["O", 0.138, 0.8063, 0.9636], ["O", 0.604, 0.1785, 0.9183], ["Ga", 0.2576, 0.0775, 0.9322], ["O", 0.2038, 0.3715, 0.9621], ["Ga", 0.913, 0.6349, 0.6399], ["O", 0.0303, 0.5961, 0.6617], ["O", 0.2499, 0.6303, 0.6011], ["P", 0.1843, 0.8986, 0.6328], ["P", 0.8848, 0.7897, 0.8563], ["O", 0.7064, 0.9147, 0.8202], ["P", 0.3503, 0.1745, 0.6622], ["P", 0.3527, 0.3264, 0.6143], ["P", 0.8288, 0.615, 0.7026], ["O", 0.504, 0.9906, 0.7944], ["P", 0.8079, 0.9584, 0.6133], ["O", 0.1176, 0.9991, 0.9055], ["O", 0.3853, 0.2406, 0.9135], ["O", 0.0404, 0.8453, 0.8518], ["O", 0.4716, 0.7137, 0.7303], ["O", 0.3571, 0.6339, 0.9634], ["O", 0.7332, 0.2096, 0.6444], ["O", 0.4964, 0.743, 0.6385], ["O", 0.5289, 0.3775, 0.8731], ["O", 0.3365, 0.9665, 0.9252], ["O", 0.0161, 0.4889, 0.7314], ["Ga", 0.6578, 0.7698, 0.7174], ["O", 0.2152, 0.3199, 0.6063], ["O", 0.7827, 0.4601, 0.7057], ["O", 0.5721, 0.9568, 0.6661], ["O", 0.4543, 0.8497, 0.9079], ["O", 0.7672, 0.4496, 0.6389], ["O", 0.8341, 0.6628, 0.6739], ["O", 0.0262, 0.5451, 0.9607], ["O", 0.951, 0.9437, 0.9637], ["O", 0.6859, 0.8164, 0.9649], ["O", 0.3568, 0.3073, 0.6456], ["O", 0.6951, 0.8229, 0.6004], ["O", 0.217, 0.7021, 0.9275], ["O", 0.0928, 0.7038, 0.7613], ["P", 0.1642, 0.6577, 0.7881], ["O", 0.2076, 0.5269, 0.6539], ["P", 0.6855, 0.7679, 0.8151], ["O", 0.9462, 0.1646, 0.7513], ["O", 0.736, 0.0304, 0.9239], ["O", 0.2383, 0.7129, 0.7222], ["O", 0.5324, 0.9856, 0.9663], ["O", 0.7749, 0.9517, 0.7236], ["P", 0.8684, 0.1591, 0.9337], ["Ga", 0.5491, 0.0665, 0.6396], ["Ga", 0.5581, 0.9427, 0.8248], ["O", 0.8249, 0.7759, 0.8269], ["O", 0.4445, 0.7944, 0.8461], ["O", 0.4683, 0.4826, 0.9635], ["O", 0.6838, 0.0299, 0.7609], ["O", 0.4839, 0.1733, 0.6552], ["O", 0.7633, 0.9273, 0.6443], ["P", 0.5487, 0.0417, 0.7654], ["O", 0.81, 0.6439, 0.8689], ["O", 0.478, 0.467, 0.6054], ["O", 0.9861, 0.6856, 0.9227], ["O", 0.2887, 0.3395, 0.8804], ["P", 0.8146, 0.8112, 0.9544], ["P", 0.3845, 0.2698, 0.8836], ["P", 0.423, 0.6454, 0.8449], ["O", 0.2558, 0.1205, 0.9658], ["O", 0.9678, 0.3988, 0.6302], ["O", 0.9942, 0.6964, 0.7153], ["O", 0.2459, 0.8314, 0.8822]]}, "structure_after_r2scan": {"lattice_angstrom": [[9.567, 5.524, 0.0], [-9.567, 5.524, 0.0], [0.0, 0.0, 49.404]], "sites_fractional": [["Ga", 0.9942, 0.5159, 0.571], ["Ga", 0.1668, 0.8382, 0.5679], ["Ga", 0.9943, 0.9979, 0.5684], ["Ga", 0.1701, 0.3362, 0.5695], ["Ga", 0.3256, 0.6654, 0.568], ["Ga", 0.3341, 0.1646, 0.566], ["Ga", 0.5013, 0.4993, 0.5676], ["Ga", 0.6644, 0.83, 0.5639], ["Ga", 0.4995, 0.9988, 0.5703], ["Ga", 0.6725, 0.3304, 0.5653], ["Ga", 0.8445, 0.663, 0.5693], ["Ga", 0.8298, 0.1651, 0.5687], ["N", 0.1604, 0.6705, 0.5545], ["N", 0.3366, 0.0008, 0.5545], ["N", 0.1632, 0.165, 0.5557], ["N", 0.3345, 0.501, 0.5551], ["N", 0.4952, 0.8304, 0.5552], ["N", 0.5047, 0.3338, 0.5546], ["N", 0.672, 0.6623, 0.556], ["N", 0.8333, 0.0017, 0.5534], ["N", 0.6643, 0.16, 0.5544], ["N", 0.8307, 0.4974, 0.5527], ["N", 0.9993, 0.8363, 0.5552], ["N", 0.001, 0.3404, 0.5593], ["Ga", 0.165, 0.6669, 0.5155], ["Ga", 0.3343, 0.9997, 0.5154], ["Ga", 0.1654, 0.1661, 0.5158], ["Ga", 0.3333, 0.5003, 0.5157], ["Ga", 0.4981, 0.8334, 0.5156], ["Ga", 0.5013, 0.3338, 0.5151], ["Ga", 0.6681, 0.6648, 0.5157], ["Ga", 0.8345, 0.0012, 0.5148], ["Ga", 0.6658, 0.1645, 0.5153], ["Ga", 0.8338, 0.5002, 0.5145], ["Ga", 0.9998, 0.8338, 0.5157], ["Ga", 0.0002, 0.3352, 0.5171], ["N", 0.0, 0.5, 0.5024], ["N", 0.1667, 0.8333, 0.5024], ["N", 0.0, 0.0, 0.5024], ["N", 0.1667, 0.3333, 0.5024], ["N", 0.3333, 0.6667, 0.5024], ["N", 0.3333, 0.1667, 0.5024], ["N", 0.5, 0.5, 0.5024], ["N", 0.6667, 0.8333, 0.5024], ["N", 0.5, 0.0, 0.5024], ["N", 0.6667, 0.3333, 0.5024], ["N", 0.8333, 0.6667, 0.5024], ["N", 0.8333, 0.1667, 0.5024], ["Ga", 0.0, 0.5, 0.4628], ["Ga", 0.1667, 0.8333, 0.4628], ["Ga", 0.0, 0.0, 0.4628], ["Ga", 0.1667, 0.3333, 0.4628], ["Ga", 0.3333, 0.6667, 0.4628], ["Ga", 0.3333, 0.1667, 0.4628], ["Ga", 0.5, 0.5, 0.4628], ["Ga", 0.6667, 0.8333, 0.4628], ["Ga", 0.5, 0.0, 0.4628], ["Ga", 0.6667, 0.3333, 0.4628], ["Ga", 0.8333, 0.6667, 0.4628], ["Ga", 0.8333, 0.1667, 0.4628], ["N", 0.1667, 0.6667, 0.4498], ["N", 0.3333, 1.0, 0.4498], ["N", 0.1667, 0.1667, 0.4498], ["N", 0.3333, 0.5, 0.4498], ["N", 0.5, 0.8333, 0.4498], ["N", 0.5, 0.3333, 0.4498], ["N", 0.6667, 0.6667, 0.4498], ["N", 0.8333, 1.0, 0.4498], ["N", 0.6667, 0.1667, 0.4498], ["N", 0.8333, 0.5, 0.4498], ["N", 0.0, 0.8333, 0.4498], ["N", 1.0, 0.3333, 0.4498], ["Ga", 0.1667, 0.6667, 0.4102], ["Ga", 0.3333, 1.0, 0.4102], ["Ga", 0.1667, 0.1667, 0.4102], ["Ga", 0.3333, 0.5, 0.4102], ["Ga", 0.5, 0.8333, 0.4102], ["Ga", 0.5, 0.3333, 0.4102], ["Ga", 0.6667, 0.6667, 0.4102], ["Ga", 0.8333, 1.0, 0.4102], ["Ga", 0.6667, 0.1667, 0.4102], ["Ga", 0.8333, 0.5, 0.4102], ["Ga", 0.0, 0.8333, 0.4102], ["Ga", 1.0, 0.3333, 0.4102], ["N", 0.0, 0.5, 0.3973], ["N", 0.1667, 0.8333, 0.3973], ["N", 0.0, 0.0, 0.3973], ["N", 0.1667, 0.3333, 0.3973], ["N", 0.3333, 0.6667, 0.3973], ["N", 0.3333, 0.1667, 0.3973], ["N", 0.5, 0.5, 0.3973], ["N", 0.6667, 0.8333, 0.3973], ["N", 0.5, 0.0, 0.3973], ["N", 0.6667, 0.3333, 0.3973], ["N", 0.8333, 0.6667, 0.3973], ["N", 0.8333, 0.1667, 0.3973], ["Ga", 0.0, 0.5, 0.3576], ["Ga", 0.1667, 0.8333, 0.3576], ["Ga", 0.0, 0.0, 0.3576], ["Ga", 0.1667, 0.3333, 0.3576], ["Ga", 0.3333, 0.6667, 0.3576], ["Ga", 0.3333, 0.1667, 0.3576], ["Ga", 0.5, 0.5, 0.3576], ["Ga", 0.6667, 0.8333, 0.3576], ["Ga", 0.5, 0.0, 0.3576], ["Ga", 0.6667, 0.3333, 0.3576], ["Ga", 0.8333, 0.6667, 0.3576], ["Ga", 0.8333, 0.1667, 0.3576], ["N", 0.1667, 0.6667, 0.3447], ["N", 0.3333, 1.0, 0.3447], ["N", 0.1667, 0.1667, 0.3447], ["N", 0.3333, 0.5, 0.3447], ["N", 0.5, 0.8333, 0.3447], ["N", 0.5, 0.3333, 0.3447], ["N", 0.6667, 0.6667, 0.3447], ["N", 0.8333, 1.0, 0.3447], ["N", 0.6667, 0.1667, 0.3447], ["N", 0.8333, 0.5, 0.3447], ["N", 0.0, 0.8333, 0.3447], ["N", 1.0, 0.3333, 0.3447], ["H", 0.3333, 1.0, 0.324], ["H", 0.1667, 0.1667, 0.324], ["H", 0.3333, 0.5, 0.324], ["H", 0.5, 0.8333, 0.324], ["H", 0.6667, 0.6667, 0.324], ["H", 0.6667, 0.1667, 0.324], ["H", 0.8333, 0.5, 0.324], ["H", 0.0, 0.8333, 0.324], ["H", 1.0, 0.3333, 0.324], ["Ga", 0.006, 0.5094, 0.9977], ["Ga", 0.1679, 0.8353, 0.0003], ["Ga", 0.0008, 0.0001, 0.9998], ["Ga", 0.1689, 0.3366, 0.9995], ["Ga", 0.3379, 0.6673, 0.0006], ["Ga", 0.3273, 0.163, 0.999], ["Ga", 0.5, 0.5, 0.0006], ["Ga", 0.6662, 0.8338, 0.0021], ["Ga", 0.5009, 1.0, 0.0005], ["Ga", 0.6704, 0.3334, 0.9989], ["Ga", 0.8326, 0.6696, 0.0014], ["Ga", 0.8371, 0.1684, 0.0008], ["N", 0.1717, 0.6694, 0.0126], ["N", 0.3334, 0.0009, 0.013], ["N", 0.1625, 0.169, 0.0131], ["N", 0.3342, 0.4994, 0.0141], ["N", 0.5006, 0.8329, 0.0137], ["N", 0.501, 0.3309, 0.011], ["N", 0.664, 0.6643, 0.0142], ["N", 0.8346, 0.0021, 0.0137], ["N", 0.6704, 0.1693, 0.0126], ["N", 0.8356, 0.5021, 0.0116], ["N", 0.0013, 0.8347, 0.0137], ["N", 0.0031, 0.3411, 0.0116], ["Ga", 0.1674, 0.6669, 0.0522], ["Ga", 0.333, 0.0, 0.0523], ["Ga", 0.1657, 0.1671, 0.0524], ["Ga", 0.3332, 0.4998, 0.0529], ["Ga", 0.4998, 0.833, 0.0529], ["Ga", 0.5, 0.3326, 0.0517], ["Ga", 0.666, 0.666, 0.0531], ["Ga", 0.834, 0.0005, 0.0528], ["Ga", 0.6672, 0.167, 0.0523], ["Ga", 0.834, 0.5002, 0.0519], ["Ga", 0.0005, 0.834, 0.0527], ["Ga", 0.0013, 0.3353, 0.0518], ["N", 0.0, 0.5, 0.0655], ["N", 0.1667, 0.8333, 0.0655], ["N", 0.0, 0.0, 0.0655], ["N", 0.1667, 0.3333, 0.0655], ["N", 0.3333, 0.6667, 0.0655], ["N", 0.3333, 0.1667, 0.0655], ["N", 0.5, 0.5, 0.0655], ["N", 0.6667, 0.8333, 0.0655], ["N", 0.5, 0.0, 0.0655], ["N", 0.6667, 0.3333, 0.0655], ["N", 0.8333, 0.6667, 0.0655], ["N", 0.8333, 0.1667, 0.0655], ["Ga", 0.0, 0.5, 0.1051], ["Ga", 0.1667, 0.8333, 0.1051], ["Ga", 0.0, 0.0, 0.1051], ["Ga", 0.1667, 0.3333, 0.1051], ["Ga", 0.3333, 0.6667, 0.1051], ["Ga", 0.3333, 0.1667, 0.1051], ["Ga", 0.5, 0.5, 0.1051], ["Ga", 0.6667, 0.8333, 0.1051], ["Ga", 0.5, 0.0, 0.1051], ["Ga", 0.6667, 0.3333, 0.1051], ["Ga", 0.8333, 0.6667, 0.1051], ["Ga", 0.8333, 0.1667, 0.1051], ["N", 0.1667, 0.6667, 0.1181], ["N", 0.3333, 1.0, 0.1181], ["N", 0.1667, 0.1667, 0.1181], ["N", 0.3333, 0.5, 0.1181], ["N", 0.5, 0.8333, 0.1181], ["N", 0.5, 0.3333, 0.1181], ["N", 0.6667, 0.6667, 0.1181], ["N", 0.8333, 1.0, 0.1181], ["N", 0.6667, 0.1667, 0.1181], ["N", 0.8333, 0.5, 0.1181], ["N", 0.0, 0.8333, 0.1181], ["N", 1.0, 0.3333, 0.1181], ["Ga", 0.1667, 0.6667, 0.1577], ["Ga", 0.3333, 1.0, 0.1577], ["Ga", 0.1667, 0.1667, 0.1577], ["Ga", 0.3333, 0.5, 0.1577], ["Ga", 0.5, 0.8333, 0.1577], ["Ga", 0.5, 0.3333, 0.1577], ["Ga", 0.6667, 0.6667, 0.1577], ["Ga", 0.8333, 1.0, 0.1577], ["Ga", 0.6667, 0.1667, 0.1577], ["Ga", 0.8333, 0.5, 0.1577], ["Ga", 0.0, 0.8333, 0.1577], ["Ga", 1.0, 0.3333, 0.1577], ["N", 0.0, 0.5, 0.1707], ["N", 0.1667, 0.8333, 0.1707], ["N", 0.0, 0.0, 0.1707], ["N", 0.1667, 0.3333, 0.1707], ["N", 0.3333, 0.6667, 0.1707], ["N", 0.3333, 0.1667, 0.1707], ["N", 0.5, 0.5, 0.1707], ["N", 0.6667, 0.8333, 0.1707], ["N", 0.5, 0.0, 0.1707], ["N", 0.6667, 0.3333, 0.1707], ["N", 0.8333, 0.6667, 0.1707], ["N", 0.8333, 0.1667, 0.1707], ["Ga", 0.0, 0.5, 0.2103], ["Ga", 0.1667, 0.8333, 0.2103], ["Ga", 0.0, 0.0, 0.2103], ["Ga", 0.1667, 0.3333, 0.2103], ["Ga", 0.3333, 0.6667, 0.2103], ["Ga", 0.3333, 0.1667, 0.2103], ["Ga", 0.5, 0.5, 0.2103], ["Ga", 0.6667, 0.8333, 0.2103], ["Ga", 0.5, 0.0, 0.2103], ["Ga", 0.6667, 0.3333, 0.2103], ["Ga", 0.8333, 0.6667, 0.2103], ["Ga", 0.8333, 0.1667, 0.2103], ["N", 0.1667, 0.6667, 0.2232], ["N", 0.3333, 1.0, 0.2232], ["N", 0.1667, 0.1667, 0.2232], ["N", 0.3333, 0.5, 0.2232], ["N", 0.5, 0.8333, 0.2232], ["N", 0.5, 0.3333, 0.2232], ["N", 0.6667, 0.6667, 0.2232], ["N", 0.8333, 1.0, 0.2232], ["N", 0.6667, 0.1667, 0.2232], ["N", 0.8333, 0.5, 0.2232], ["N", 0.0, 0.8333, 0.2232], ["N", 1.0, 0.3333, 0.2232], ["H", 0.3333, 1.0, 0.2439], ["H", 0.1667, 0.1667, 0.2439], ["H", 0.3333, 0.5, 0.2439], ["H", 0.5, 0.8333, 0.2439], ["H", 0.6667, 0.6667, 0.2439], ["H", 0.6667, 0.1667, 0.2439], ["H", 0.8333, 0.5, 0.2439], ["H", 0.0, 0.8333, 0.2439], ["H", 1.0, 0.3333, 0.2439], ["O", 0.0278, 0.8259, 0.6414], ["P", 0.7969, 0.347, 0.6283], ["O", 0.6519, 0.731, 0.7865], ["O", 0.8445, 0.1863, 0.8677], ["O", 0.9745, 0.1606, 0.9184], ["O", 0.6158, 0.1299, 0.8428], ["Ga", 0.8695, 0.3678, 0.7109], ["O", 0.8534, 0.9107, 0.8718], ["O", 0.6994, 0.3326, 0.9611], ["O", 0.1525, 0.4795, 0.8913], ["Ga", 0.176, 0.9663, 0.8743], ["P", 0.0726, 0.6581, 0.7334], ["O", 0.8819, 0.1799, 0.9642], ["O", 0.4213, 0.9313, 0.7455], ["O", 0.5545, 0.19, 0.7572], ["P", 0.047, 0.4801, 0.6591], ["Ga", 0.3095, 0.7002, 0.6346], ["O", 0.4985, 0.9952, 0.6068], ["Ga", 0.5459, 0.0077, 0.9313], ["O", 0.3014, 0.5558, 0.8295], ["P", 0.3005, 0.8448, 0.9085], ["O", 0.7704, 0.3261, 0.5978], ["O", 0.414, 0.617, 0.8765], ["O", 0.1936, 0.9163, 0.6023], ["O", 0.7665, 0.3703, 0.8613], ["O", 0.2719, 0.8461, 0.6444], ["O", 0.9419, 0.9732, 0.6066], ["O", 0.3027, 0.6933, 0.7691], ["O", 0.7662, 0.1848, 0.7186], ["O", 0.2173, 0.7928, 0.807], ["P", 0.0735, 0.6874, 0.9437], ["O", 0.7416, 0.6738, 0.7212], ["O", 0.3629, 0.2078, 0.6024], ["O", 0.0674, 0.5254, 0.7929], ["O", 0.8079, 0.0985, 0.6048], ["O", 0.5675, 0.6829, 0.8365], ["O", 0.8091, 0.6867, 0.9646], ["P", 0.803, 0.1028, 0.7399], ["O", 0.8095, 0.8247, 0.9236], ["P", 0.343, 0.5039, 0.9531], ["P", 0.288, 0.4898, 0.8917], ["O", 0.6276, 0.7826, 0.683], ["O", 0.7366, 0.4484, 0.9158], ["O", 0.9798, 0.3738, 0.6816], ["Ga", 0.9296, 0.9842, 0.9053], ["O", 0.8505, 0.3039, 0.9256], ["P", 0.3645, 0.7718, 0.7427], ["O", 0.3034, 0.1811, 0.69], ["O", 0.3146, 0.1502, 0.8662], ["O", 0.933, 0.6288, 0.5994], ["P", 0.6051, 0.8538, 0.6592], ["P", 0.7471, 0.2275, 0.8578], ["O", 0.2253, 0.0496, 0.6449], ["Ga", 0.7134, 0.4824, 0.8807], ["O", 0.3579, 0.5101, 0.9211], ["P", 0.7142, 0.3194, 0.9309], ["O", 0.135, 0.8124, 0.9637], ["O", 0.5943, 0.1884, 0.9183], ["Ga", 0.2497, 0.0895, 0.9318], ["O", 0.2035, 0.3773, 0.9617], ["Ga", 0.9057, 0.6392, 0.6408], ["O", 0.0248, 0.6035, 0.6625], ["O", 0.2538, 0.6354, 0.6016], ["P", 0.1789, 0.9017, 0.6328], ["P", 0.8762, 0.8053, 0.8558], ["O", 0.6965, 0.9302, 0.819], ["P", 0.3429, 0.1765, 0.6624], ["P", 0.3506, 0.3293, 0.6144], ["P", 0.8231, 0.6256, 0.7033], ["O", 0.4888, 0.0003, 0.7936], ["P", 0.8013, 0.9625, 0.6134], ["O", 0.1086, 0.0108, 0.9053], ["O", 0.3765, 0.2542, 0.9137], ["O", 0.032, 0.862, 0.8515], ["O", 0.4707, 0.74, 0.7306], ["O", 0.3534, 0.6397, 0.9633], ["O", 0.7274, 0.214, 0.6442], ["O", 0.4923, 0.7449, 0.6409], ["O", 0.5249, 0.3895, 0.8735], ["O", 0.3256, 0.9782, 0.9233], ["O", 0.0111, 0.5026, 0.7324], ["Ga", 0.6587, 0.787, 0.7195], ["O", 0.2135, 0.3226, 0.6061], ["O", 0.7778, 0.4712, 0.7069], ["O", 0.5675, 0.9646, 0.6663], ["O", 0.4469, 0.8639, 0.9065], ["O", 0.7611, 0.4538, 0.6393], ["O", 0.8276, 0.6701, 0.6745], ["O", 0.0267, 0.552, 0.9604], ["O", 0.9503, 0.9519, 0.9636], ["O", 0.6853, 0.8258, 0.9652], ["O", 0.3528, 0.3104, 0.6457], ["O", 0.6817, 0.8312, 0.6007], ["O", 0.2141, 0.7137, 0.9268], ["O", 0.0886, 0.7196, 0.7618], ["P", 0.1604, 0.6737, 0.7887], ["O", 0.2012, 0.5327, 0.6547], ["P", 0.6783, 0.7847, 0.814], ["O", 0.9346, 0.1872, 0.754], ["O", 0.7245, 0.0382, 0.9251], ["O", 0.232, 0.7262, 0.7225], ["O", 0.4965, 0.9822, 0.9652], ["O", 0.782, 0.9669, 0.7264], ["P", 0.8586, 0.1677, 0.9339], ["Ga", 0.5435, 0.0715, 0.6396], ["Ga", 0.5482, 0.9582, 0.8241], ["O", 0.817, 0.7931, 0.8264], ["O", 0.4408, 0.8124, 0.8465], ["O", 0.468, 0.4914, 0.963], ["O", 0.6692, 0.0362, 0.7606], ["O", 0.4766, 0.1751, 0.6558], ["O", 0.7588, 0.9339, 0.6445], ["P", 0.5394, 0.057, 0.7651], ["O", 0.8027, 0.6592, 0.8682], ["O", 0.4765, 0.4696, 0.6055], ["O", 0.9808, 0.6912, 0.923], ["O", 0.2859, 0.3545, 0.8797], ["P", 0.8133, 0.82, 0.9543], ["P", 0.3798, 0.283, 0.8836], ["P", 0.4174, 0.6628, 0.8448], ["O", 0.2535, 0.1286, 0.9658], ["O", 0.9628, 0.405, 0.6313], ["O", 0.9889, 0.7087, 0.7158], ["O", 0.2331, 0.8388, 0.8813]]}, "definitions": "The barrier for holes is the channel's valence edge less the insulator's, and that for electrons is the insulator's conduction edge less the channel's. By our own rule, the glass's valence edge passes over one filled level for every 20 anions, which in oxides usually puts it 0.2 to 0.7 eV under the highest, and with nitrogen can put it further. Its conduction edge passes over up to as many empty levels that are spread over fewer than ten atoms.", "run_times": ["r²SCAN and HSE06 on the channel's crystal (4 atoms): 11 s on 16 vCPUs (Intel Xeon).", "melt, quench and vibrations of the glass with PET-MAD, 6 runs (115 atoms): 1,329 to 2,860 s each on 4 vCPUs (AMD EPYC, Intel Xeon).", "r²SCAN relaxation of the glass in the DFT code, 6 runs (115 atoms): 290 to 589 s each on 16 vCPUs (Intel Xeon).", "levels of the glass in the DFT code, once with HSE06 and twice with dielectric-dependent PBE0, 6 runs (115 atoms): 398 to 894 s each on 16 vCPUs (Intel Xeon).", "melt and quench of the insulator on the channel with PET-MAD, 10 runs (292 atoms): 1,514 to 2,509 s each on 16 vCPUs (AMD EPYC).", "r²SCAN relaxation of the stack in the DFT code, 10 runs (382 atoms): 618 to 1,331 s each on 16 vCPUs (Intel Xeon)."]}